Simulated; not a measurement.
{"formula": "Sr3B2S6", "space_group": "C2/m", "property": "orbital make-up of the electronic states", "method": {"name": "r²SCAN, with Löwdin's projections of the states", "program": "our DFT code", "known_error": "In our tests on 61 crystals, our DFT code and VASP agreed within 0.05 eV on a centre and 1 point on a share nine times in ten, but another choice of orbitals often changes a share by 10 to 60% of itself, and typically moves a centre by 0.1 eV, or by 0.3 for an early metal's d and 0.7 for a metal's p."}, "notes": ["Our DFT code projects the states on free atoms' orbitals, made orthogonal by Löwdin's method, and our own script averages over energy, so counts and shares are approximate.", "A shell's centre is the mean energy of the middle 80% of its filled states, over all its element's atoms, and its marks are the means around their 10% and 90% points. Its count includes its share of the bonds, so a formally empty shell has one too.", "Energies are from the valence-band top, and states are counted down to −17 eV. A shell may have gaps between its marks, so its centre is a mean and needn't be a level. Weight in a distant band can pull a mark far out, and the centre too.", "The shares of the highest filled and the lowest empty state are means over any states that are degenerate with them. Those within 0.3 eV can differ, since a flatter band nearby can outweigh that state.", "The rest of the states lies in shells that aren't named, such as most elements' outer s, or in no orbital, as between the atoms. Most metals' empty p shells aren't projected on, so their neighbours' counts and shares take in part of that weight.", "The empty d shell of Sr is projected on for the shares, and not for the counts.", "The d shell of Sr is wide enough to take in part of the neighbours' states, so its weight in the filled states can be too high.", "The remaining notes are on the crystal's structure and ground state.", "The gap in r²SCAN is typically 20 to 30% too narrow, by our tests."], "caution": "The crystal's structure or ground state is in some doubt; see the notes after the results.", "values": {"filled_shells": {"B 2p": {"electrons_per_atom": 2.3, "centre_eV": null, "lower_mark_eV": null, "upper_mark_eV": -2.9}, "S 3p": {"electrons_per_atom": 4.9, "centre_eV": -2.37, "lower_mark_eV": -5.1, "upper_mark_eV": -0.8}}, "shares_within_0.3_eV_of_the_valence_band_top_percent": {"S 3p": 93, "Sr 4d": 5, "B 2p": 1, "the rest": 1}, "shares_within_0.3_eV_of_the_conduction_band_bottom_percent": {"B 2p": 41, "Sr 4d": 22, "S 3p": 20, "the rest": 17}, "shares_of_the_highest_filled_state_percent": {"S 3p": 96, "Sr 4d": 3, "the rest": 1}, "shares_of_the_lowest_empty_state_percent": {"B 2p": 39, "Sr 4d": 20, "S 3p": 20, "the rest": 21}}, "structure": {"cell": {"a": 7.123, "b": 6.491, "c": 11.605, "beta": 100.73}, "sites": [["Sr", "2a", 0, 0, 0], ["Sr", "4i", 0.1759, 0, 0.3513], ["B", "4i", 0.2511, 0, 0.761], ["S", "4i", 0.3053, 0, 0.6111], ["S", "8j", 0.1969, 0.2382, 0.8274]], "relaxed_in": "r²SCAN", "starting_structure": "a calculated one from the Alexandria database"}, "ground_state": {"method": "r²SCAN", "program": "our DFT code", "energy_above_hull_meV_per_atom": 85, "magnetic_order": "none"}, "notes_on_the_results": {"notes": ["Part of B 2p lies far down, among the s bands, which pull its lower mark down to −12.4 eV, and can pull its centre too, which comes out at −6.62 eV, so neither is given as a value.", "The remaining notes are on the crystal's structure and ground state.", "The crystal lies 85 meV per atom above another structure of this formula, a measured one (COD 1510829) in space group C2/c."]}, "run_times": {"this_property": ["Our DFT code, r²SCAN single point with density of states, 2 runs (11 atoms, 108 k-points, 720-point k-mesh for the density of states): 20 s each on 16 vCPUs (AMD EPYC).", "Of these, the runs added for the analysis of the shells (methods run: r²SCAN) used 5.3 vCPU-minutes.", "Of these, the runs added for the analysis of the band edges (methods run: r²SCAN) used 5.3 vCPU-minutes.", "A calculation may also rest on runs that weren't added for it."]}}